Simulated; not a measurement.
{"formula": "ZrNiSn", "space_group": "F-43m", "property": "the elastic constants, and the bulk, shear and Young's moduli", "method": {"name": "small strains, starting from the crystal as relaxed in revPBE", "program": "our DFT code", "run_in": "revPBE", "as_run": ["Our DFT code strained the relaxed crystal, in revPBE."], "in_general": "The cell is strained slightly along each independent direction, its atoms are relaxed, and the elastic constants are read from the stresses, in the ground state's own method and magnetic order. The moduli are Hill's means for a dense polycrystal at 0 K. They say how a perfect crystal gives at first, and nothing of when it yields or breaks. Our DFT code, VASP or ABINIT gives the forces and stresses, and our own scripts fit the constants to them. Outside our DFT code they also relax the atoms, and they correct VASP's stress for its cutoff."}, "notes": ["Our DFT code strained the relaxed crystal, in revPBE."], "values": {"bulk_modulus_in_GPa": 116, "shear_modulus_in_GPa": 71, "Young's_modulus_in_GPa": 176}, "structure": {"cell": {"a": 6.183}, "sites": [["Zr", "4a", 0, 0, 0], ["Ni", "4c", 0.25, 0.25, 0.25], ["Sn", "4b", 0.5, 0.5, 0.5]], "relaxed_in": "revPBE", "starting_structure": "a calculated one from the Materials Project"}, "notes_on_the_results": {"notes": ["Elastic constants in GPa (atoms relaxed under strains of about 1%): C₁₁ = 222, C₁₂ = 63.1, C₄₄ = 65.1.", "A polycrystal, by Hill's mean: bulk modulus 116 GPa, shear modulus 70.6 GPa, Young's modulus 176 GPa, Poisson's ratio 0.25."]}, "run_times": {"this_calculation": ["Our DFT code, revPBE relaxation in a fixed cell for the elastic constants, 2 runs (3 atoms, 1,024 k-points, 5 steps): 53 to 54 s each on 4 vCPUs (AMD EPYC)."]}}